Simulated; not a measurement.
{"material": "amorphous SiO₂/largely crystalline HfO₂ with an oxide layer of 50% Al and 50% Ta, at 10.9×10¹⁴ cations/cm²", "family": "thinner and thicker dipole layers between amorphous silica and largely crystalline hafnia", "design": {"dopant": "Ta", "codopant": "Al", "share": 50, "cations": 12}, "added_cations_1e14_per_cm2": {"Al": 5.44, "Ta": 5.44}, "method": "Learned potentials made this structure. NEP89 quenched the two films, and PET-MAD relaxed them, and then, with every mass set to 25 u, melted the middle of the stack at 5000 K, held it at 3200 K for 4.5 ps, cooled it to 1400 K in 9 ps and then to 100 K, and relaxed it. r²SCAN at 500 eV (PAW, Γ point, dipole correction) then relaxed it for up to 12 steps, towards 0.12 eV/Å. Atoms tagged 0 stayed where the potentials put them, and those tagged 2 moved as one body. The undoped stacks' and crystalline oxides' values were calculated beforehand in the DFT code, with the same PAW files. A threshold shift is the vacuum step of a blank, which is the same stack with a layer of HfO₂, less this stack's. The blank's layer has as many cations as this one. What HSE06 adds to the blank is taken from a blank with eight. No cell was tested for whether bonds still join the silica to the hafnia.", "check_against_measurements": "At this dose the method failed its check. With La, Al and Y, mean shifts from the blank were 0.37 V off, where predicting no shift gives 0.29, though the three came out in the measured order. From the stack with no layer, which wasn't the check's zero, they were 0.20 V off. The measured values were interpolated or scaled from other doses, and the other elements and quantities are unchecked at this one. Measured with Al alone, in other stacks: +40 mV for each 10¹⁴/cm² (Suarez-Segovia et al., IEEE Electron Device Letters), and +0.12 V for 0.56 nm of its oxide (Zheng et al., IEEE Transactions on Electron Devices, 2022). Measured with Ta alone, in other stacks: about +0.1 V from a cap of unknown dose (Sato et al., VLSI Symposium 2008).", "limits": "There is no silicon channel, gate metal or fixed charge, and the layer was put at the interface by hand. The potentials have no explicit long-range electrostatics. PET-MAD's energies favour large dipoles more than r²SCAN's do, so it probably exaggerates differences between layers. The slab's free faces can set its gap. The melt's height is fixed by an assumed volume for each oxide, which the added thickness mostly repeats.", "note": "This is one small glass. Its step scatters from glass to glass by 0.6 to 1.2 V, depending on the layer, so only the mean of many is a prediction. A state's shares are as the DFT code divides it among the atoms, and another division would give other shares.", "zero_of_the_shifts": "The blank only adds HfO₂ to HfO₂, which should shift nothing, yet its vacuum step lies 0.41 ± 0.05 V from that of the stack with no layer, for an unknown cause. So the zero of these shifts is unsure by about that much, and those from the blank were mostly more negative than the measured ones.", "threshold_shift_of_all_cells_V": {"mean": 0.024, "standard_error": 0.073, "cells": 128, "mean_from_the_stack_with_no_layer": 0.434}, "r2SCAN": {"vacuum_step_hafnia_less_silica_eV": -2.298, "slab_gap_eV": 3.178, "highest_filled_state_shares": {"O": 0.95, "Si": 0.03, "Hf": 0.0, "Ta": 0.0, "Al": 0.01}, "lowest_empty_state_shares": {"O": 0.33, "Si": 0.01, "Hf": 0.04, "Ta": 0.62, "Al": 0.0}, "threshold_shift_V": 1.598, "largest_force_left_eV_per_angstrom": 0.109, "dopants": {"Al": {"effective_coordination_number": 4.35, "oxygen_bond_angstrom": 1.796, "share_of_its_oxygens_on_Si": 0.52, "share_of_its_oxygens_on_Hf": 0.24}, "Ta": {"effective_coordination_number": 4.76, "oxygen_bond_angstrom": 1.938, "share_of_its_oxygens_on_Si": 0.33, "share_of_its_oxygens_on_Hf": 0.33}}, "Si_O_Si_bridges": 39, "oxygens_on_one_Si": 18, "O_O_bonds": 0}, "structure_from_the_learned_potentials": {"cell_angstrom": [10.5, 10.5, 31.0], "elements": "O O O O O O Si Si O Si Si O Si Si O O O Si O O O O O Si O Si O O O O O O Si O O Si Si Si O Si O O O O Si O O O Si O O Si Si Si O Si O O O Si O Si O O O Si O O O Si O O O Hf O Hf O O Hf O O O O O Hf Hf O O O O O O Hf O Hf O O O O Hf O O O O O O Hf Hf Hf Hf O O Hf O O O Hf Hf O O O Hf O O O Hf Hf Hf O Hf O O O Hf Hf O O Hf O O O O O Hf Ta O O O O Al O Al O O O Al O O Ta O Ta O O O Al O O Ta O O Al Ta O Al O O O O Ta O", "tags": "010010110101110000001111100001100101110110010101000011100010001111111111211221122212122212112112111122211112121122222122212122222121121112112111111111111111111111111111111111111111", "positions_angstrom": [[6.141, 8.973, 7.701], [2.632, 2.004, 13.311], [9.391, 1.949, 9.461], [10.166, 5.298, 6.655], [0.716, 7.747, 10.31], [6.963, 2.756, 8.814], [8.366, 3.193, 9.57], [8.165, 9.371, 16.558], [1.742, 6.793, 5.883], [5.152, 8.555, 10.392], [8.683, 5.002, 7.261], [8.858, 0.179, 11.55], [9.874, 0.613, 12.776], [1.359, 0.507, 16.212], [5.403, 3.307, 6.856], [3.148, 7.397, 8.06], [1.824, 9.548, 8.384], [3.17, 6.574, 6.655], [3.683, 3.306, 8.834], [4.172, 9.455, 9.45], [5.593, 9.599, 11.529], [0.334, 0.003, 17.464], [9.216, 6.128, 11.196], [3.292, 3.036, 10.391], [6.438, 7.705, 9.765], [0.199, 6.823, 6.405], [8.494, 9.266, 6.977], [4.538, 7.1, 5.927], [6.724, 8.22, 5.406], [0.757, 0.869, 11.897], [8.147, 6.07, 16.516], [7.877, 6.436, 7.04], [0.592, 8.653, 8.971], [1.978, 3.866, 10.893], [10.077, 9.801, 9.454], [9.035, 0.384, 9.966], [0.04, 7.022, 11.608], [4.815, 10.226, 12.806], [7.638, 0.006, 9.215], [8.096, 5.11, 11.735], [0.915, 7.218, 15.303], [3.407, 5.007, 6.907], [8.854, 4.558, 8.835], [1.213, 6.029, 12.088], [5.357, 8.448, 6.344], [8.308, 4.868, 13.389], [4.016, 9.436, 6.686], [3.206, 10.122, 12.502], [8.147, 7.855, 6.195], [7.968, 3.675, 6.576], [6.979, 1.038, 6.868], [7.304, 10.127, 7.689], [2.332, 0.934, 12.091], [5.711, 6.259, 10.086], [2.979, 1.474, 10.682], [4.506, 4.257, 7.822], [0.11, 7.644, 7.807], [5.345, 5.358, 8.736], [5.3, 9.292, 13.998], [3.329, 9.028, 8.135], [9.567, 7.525, 5.427], [6.842, 2.643, 7.204], [8.271, 3.606, 11.129], [6.661, 8.98, 16.167], [4.437, 7.078, 10.781], [5.654, 8.243, 15.149], [4.478, 3.433, 11.471], [9.184, 8.612, 15.649], [6.609, 5.521, 11.224], [1.633, 4.538, 12.337], [10.121, 7.89, 12.849], [0.512, 3.729, 13.262], [10.343, 3.588, 25.592], [3.193, 9.159, 20.06], [9.223, 7.878, 20.333], [10.342, 10.279, 24.067], [5.092, 9.161, 23.78], [6.831, 5.238, 21.851], [5.18, 6.783, 21.372], [5.091, 6.439, 23.58], [5.092, 3.909, 23.77], [6.84, 3.59, 25.59], [3.21, 2.502, 21.663], [8.592, 9.164, 23.774], [4.91, 1.248, 21.455], [6.842, 5.028, 24.06], [10.344, 6.395, 25.532], [10.34, 1.146, 25.544], [5.289, 2.901, 20.399], [1.591, 9.159, 23.775], [10.385, 5.57, 21.946], [3.352, 5.217, 21.927], [1.591, 7.687, 25.164], [3.305, 10.462, 21.847], [3.431, 3.931, 20.193], [8.593, 3.914, 23.778], [3.952, 3.342, 18.14], [7.18, 6.713, 19.353], [8.315, 0.505, 16.738], [7.261, 8.829, 20.006], [5.099, 1.188, 23.583], [8.592, 6.441, 23.578], [3.339, 8.835, 25.594], [6.749, 0.203, 21.716], [3.409, 7.706, 21.547], [10.397, 0.084, 22.033], [6.766, 4.247, 19.94], [1.592, 2.44, 25.169], [8.528, 6.43, 21.517], [5.091, 7.688, 25.167], [8.317, 8.632, 18.082], [10.235, 5.038, 17.928], [10.344, 5.026, 24.061], [3.342, 6.392, 25.536], [1.596, 6.436, 23.578], [10.34, 8.836, 25.591], [3.342, 10.273, 24.066], [10.449, 9.102, 19.136], [6.841, 6.396, 25.535], [6.842, 8.837, 25.593], [8.593, 1.194, 23.583], [1.471, 1.362, 21.483], [1.594, 3.907, 23.774], [1.302, 8.15, 20.371], [3.343, 3.586, 25.591], [3.343, 5.025, 24.061], [8.591, 7.691, 25.162], [5.093, 2.442, 25.165], [3.344, 1.144, 25.535], [8.68, 1.165, 21.429], [1.588, 1.187, 23.586], [6.994, 7.837, 21.759], [5.223, 8.528, 20.037], [6.842, 10.279, 24.068], [0.008, 3.932, 19.734], [1.337, 0.145, 19.804], [4.458, 10.48, 16.677], [8.592, 2.441, 25.169], [7.814, 2.72, 20.66], [10.336, 2.576, 21.323], [6.846, 1.146, 25.543], [2.9, 4.448, 13.36], [4.928, 5.382, 19.916], [1.721, 6.496, 21.473], [4.433, 3.071, 13.358], [5.606, 4.946, 16.378], [3.595, 3.208, 15.367], [1.702, 2.645, 19.603], [10.345, 10.174, 13.965], [1.809, 3.122, 14.646], [0.88, 1.788, 15.398], [3.353, 9.05, 16.573], [1.664, 5.133, 19.968], [8.755, 10.348, 19.886], [6.401, 6.887, 14.53], [10.433, 8.501, 14.442], [8.398, 3.398, 15.587], [2.064, 9.734, 15.581], [4.475, 1.402, 17.802], [4.324, 7.799, 15.896], [8.191, 2.38, 17.201], [2.797, 8.767, 18.206], [10.499, 7.406, 17.949], [8.844, 5.13, 19.948], [9.347, 3.441, 13.924], [5.922, 3.999, 13.988], [2.391, 1.292, 17.368], [6.931, 5.221, 15.161], [2.829, 5.668, 17.095], [7.576, 3.924, 18.129], [3.956, 4.38, 16.682], [8.79, 6.427, 18.216], [5.154, 1.296, 13.155], [1.0, 1.396, 18.498], [6.291, 1.85, 17.544], [9.102, 1.869, 13.395], [9.888, 2.375, 18.348], [4.353, 0.548, 19.503], [1.065, 5.946, 16.621], [0.969, 4.406, 15.639]]}, "structure_after_r2SCAN": {"cell_angstrom": [10.5, 10.5, 31.0], "elements": "O O O O O O Si Si O Si Si O Si Si O O O Si O O O O O Si O Si O O O O O O Si O O Si Si Si O Si O O O O Si O O O Si O O Si Si Si O Si O O O Si O Si O O O Si O O O Si O O O Hf O Hf O O Hf O O O O O Hf Hf O O O O O O Hf O Hf O O O O Hf O O O O O O Hf Hf Hf Hf O O Hf O O O Hf Hf O O O Hf O O O Hf Hf Hf O Hf O O O Hf Hf O O Hf O O O O O Hf Ta O O O O Al O Al O O O Al O O Ta O Ta O O O Al O O Ta O O Al Ta O Al O O O O Ta O", "tags": "010010110101110000001111100001100101110110010101000011100010001111111111211221122212122212112112111122211112121122222122212122222121121112112111111111111111111111111111111111111111", "positions_angstrom": [[6.141, 8.973, 7.701], [2.657, 2.036, 13.25], [9.391, 1.949, 9.461], [10.166, 5.298, 6.655], [0.751, 7.75, 10.298], [6.963, 2.756, 8.814], [8.364, 3.188, 9.558], [8.179, 9.448, 16.404], [1.742, 6.793, 5.883], [5.164, 8.553, 10.37], [8.683, 5.002, 7.261], [8.85, 0.195, 11.541], [9.883, 0.653, 12.734], [1.396, 0.576, 16.037], [5.403, 3.307, 6.856], [3.148, 7.397, 8.06], [1.824, 9.548, 8.384], [3.17, 6.574, 6.655], [3.683, 3.306, 8.834], [4.172, 9.455, 9.45], [5.618, 9.616, 11.486], [0.382, 0.099, 17.296], [9.275, 6.071, 11.092], [3.278, 3.08, 10.372], [6.447, 7.709, 9.738], [0.199, 6.823, 6.405], [8.494, 9.266, 6.977], [4.538, 7.1, 5.927], [6.724, 8.22, 5.406], [0.742, 0.943, 11.84], [8.164, 6.152, 16.402], [7.877, 6.436, 7.04], [0.592, 8.653, 8.971], [1.994, 3.967, 10.844], [10.077, 9.801, 9.454], [9.035, 0.387, 9.954], [0.027, 7.028, 11.558], [4.798, 10.249, 12.727], [7.638, 0.006, 9.215], [8.115, 5.121, 11.664], [0.959, 7.302, 15.142], [3.407, 5.007, 6.907], [8.854, 4.558, 8.835], [1.229, 6.117, 12.136], [5.357, 8.448, 6.344], [8.341, 4.925, 13.317], [4.016, 9.436, 6.686], [3.194, 10.155, 12.412], [8.147, 7.855, 6.195], [7.968, 3.675, 6.576], [6.979, 1.038, 6.868], [7.304, 10.127, 7.689], [2.319, 0.974, 12.038], [5.714, 6.27, 10.066], [2.945, 1.526, 10.635], [4.506, 4.257, 7.822], [0.11, 7.644, 7.807], [5.345, 5.358, 8.736], [5.223, 9.313, 13.933], [3.329, 9.028, 8.135], [9.567, 7.525, 5.427], [6.842, 2.643, 7.204], [8.253, 3.594, 11.119], [6.679, 9.039, 16.031], [4.447, 7.084, 10.774], [5.665, 8.266, 15.047], [4.48, 3.468, 11.432], [9.181, 8.65, 15.514], [6.628, 5.548, 11.197], [1.649, 4.612, 12.294], [9.981, 7.898, 12.751], [0.517, 3.767, 13.16], [10.402, 3.769, 25.398], [3.243, 9.308, 19.89], [9.27, 8.047, 20.162], [10.4, 10.46, 23.873], [5.151, 9.341, 23.586], [6.886, 5.408, 21.675], [5.245, 6.947, 21.17], [5.15, 6.619, 23.387], [5.151, 4.09, 23.577], [6.899, 3.77, 25.396], [3.264, 2.652, 21.475], [8.65, 9.345, 23.58], [4.965, 1.406, 21.256], [6.9, 5.208, 23.867], [10.403, 6.576, 25.338], [10.398, 1.326, 25.35], [5.357, 3.067, 20.255], [1.65, 9.34, 23.581], [10.438, 5.733, 21.762], [3.406, 5.374, 21.745], [1.65, 7.867, 24.97], [3.356, 10.622, 21.664], [3.482, 4.077, 20.009], [8.652, 4.094, 23.584], [3.992, 3.476, 18.013], [7.234, 6.84, 19.228], [8.347, 0.578, 16.569], [7.31, 9.011, 19.857], [5.158, 1.368, 23.389], [8.651, 6.622, 23.384], [3.398, 9.016, 25.4], [6.81, 0.357, 21.533], [3.469, 7.85, 21.345], [10.459, 0.239, 21.84], [6.814, 4.408, 19.775], [1.651, 2.62, 24.975], [8.582, 6.596, 21.327], [5.15, 7.869, 24.973], [8.352, 8.744, 17.935], [10.279, 5.164, 17.763], [10.403, 5.206, 23.867], [3.401, 6.573, 25.342], [1.655, 6.617, 23.384], [10.399, 9.017, 25.397], [3.4, 10.454, 23.872], [10.516, 9.236, 18.966], [6.9, 6.576, 25.341], [6.901, 9.018, 25.399], [8.652, 1.374, 23.389], [1.531, 1.518, 21.286], [1.652, 4.087, 23.58], [1.344, 8.309, 20.232], [3.402, 3.767, 25.397], [3.402, 5.206, 23.867], [8.65, 7.872, 24.969], [5.152, 2.622, 24.971], [3.403, 1.325, 25.342], [8.742, 1.33, 21.24], [1.647, 1.367, 23.392], [7.049, 8.002, 21.587], [5.284, 8.7, 19.85], [6.901, 10.46, 23.874], [0.053, 4.061, 19.546], [1.4, 0.289, 19.617], [4.512, 10.518, 16.561], [8.651, 2.622, 24.976], [7.874, 2.907, 20.54], [10.395, 2.729, 21.151], [6.905, 1.327, 25.349], [2.904, 4.464, 13.334], [4.976, 5.537, 19.737], [1.777, 6.638, 21.281], [4.47, 3.084, 13.301], [5.637, 5.043, 16.255], [3.656, 3.227, 15.308], [1.742, 2.782, 19.412], [10.423, 10.197, 13.884], [1.85, 3.191, 14.542], [0.891, 1.868, 15.26], [3.399, 9.109, 16.439], [1.709, 5.27, 19.789], [8.8, 10.521, 19.694], [6.429, 6.943, 14.392], [10.41, 8.517, 14.302], [8.427, 3.504, 15.468], [2.154, 9.824, 15.434], [4.485, 1.515, 17.577], [4.361, 7.814, 15.833], [8.226, 2.452, 17.042], [2.809, 8.858, 18.063], [10.56, 7.536, 17.795], [8.91, 5.286, 19.766], [9.372, 3.483, 13.825], [5.962, 4.032, 13.901], [2.434, 1.395, 17.183], [6.97, 5.283, 15.037], [2.867, 5.774, 16.955], [7.632, 3.972, 18.001], [3.995, 4.487, 16.553], [8.84, 6.577, 18.066], [5.167, 1.31, 13.096], [1.048, 1.523, 18.31], [6.308, 1.963, 17.308], [9.107, 1.888, 13.386], [9.934, 2.471, 18.191], [4.39, 0.717, 19.312], [1.11, 6.041, 16.47], [1.017, 4.485, 15.519]]}, "run_times": ["melt and quench of 2 cells with the learned potential PET-MAD, 64 runs (180 atoms): 3,320 to 6,117 s each on 4 vCPUs (AMD EPYC, Intel Xeon).", "r²SCAN relaxation, 128 runs (180 atoms): 128 to 906 s each on 16 vCPUs (AMD EPYC, Intel Xeon).", "HSE06 single point, 4 runs (180 atoms): 454 to 671 s each on 16 vCPUs (AMD EPYC)."]}